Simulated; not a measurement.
{"formula": "La3MnAlS7", "space_group": "P6_3", "property": "surface energy and band edges", "of": {"face": "(1 0 -1 1)", "terminations": ["LaMnS3, with La at 0.23 Å beneath it as cut", "LaS2, with Al at 1.10 Å beneath it as cut"]}, "method": {"name": "r²SCAN on a slab", "program": "dft"}, "notes": ["Those differ slightly, which adds to the error of any difference between the runs, and can by itself fail a check.", "The cut breaks 14.5 La–S (2.87 to 3.51 Å), 2.7 Mn–S (2.56 to 2.61 Å), 0.9 Al–S (2.25 Å) and 0.9 Mn–Mn (3.03 Å) bonds per nm², for the two new faces together.", "The slab's two sides differ, so its energy and stress are their means, and any pair of numbers is in the order of the terminations.", "The slab is bare and stoichiometric. A learned potential (PET-OMat) chose its cut.", "The remaining notes are on the crystal's structure and ground state.", "r²SCAN can choose the wrong magnetic order, or give one to a crystal that really has none."], "caution": "Some of these results are doubtful; see the notes after them.", "structure": {"cell": {"a": 10.261, "c": 6.064}, "sites": [["La", "6c", 0.1377, 0.3749, 0], ["Mn", "2a", 0, 0, 0.2813], ["Al", "2b", "1/3", "2/3", 0.4198], ["S", "2b", "1/3", "2/3", 0.7851], ["S", "6c", 0.0869, 0.2331, 0.5393], ["S", "6c", 0.1033, 0.5843, 0.2739]], "relaxed_in": "r²SCAN", "starting_structure": "a calculated one from the Materials Project", "slab": {"atoms": 96, "thickness_A": 20.0, "surface_cell": {"a": 10.26, "b": 11.92, "gamma": 64.5}}}, "values": {"mean_surface_energy_J_per_m2": null, "ionisation_energy_eV": null, "electron_affinity_eV": null}, "ground_state": {"method": "r²SCAN", "program": "dft", "energy_above_hull_meV_per_atom": 0, "magnetic_order": "antiferromagnetic"}, "notes_on_the_results": {"notes": ["As cut, the slab has an electric field inside, from a polar cut or from charge that passes between its sides, and it wasn't relaxed. Another termination of this face needn't have one. Such a field tilts a slab's levels, and makes its energy depend on its thickness. So its figures are unreliable, and none is given as a value.", "The remaining notes are on the crystal's structure and ground state.", "Without a U, the gap in r²SCAN of a compound with moments on an open d shell can be several times too narrow."], "on_the_method": {"known_error": "None applies, since it gives no value."}}, "run_times": {"this_property": ["The learned potential PET-OMat, first guess at the structure, which DFT may not use (24 atoms): 11 s on 4 vCPUs (AMD EPYC).", "The learned potential PET-OMat, screening and relaxations of candidate slabs, 6 runs: from 53 s (at most 96 atoms, 1 face) to 4.1 min (at most 96 atoms, 12 faces) on 16 vCPUs, summing to 13 min.", "r²SCAN single point, 19 runs (spin-polarised): from 22 s (24 atoms, 28 k-points) to 5.4 min (72 atoms, 36 k-points, cell with vacuum) on 16 vCPUs (AMD EPYC), summing to 42 min.", "r²SCAN single point (120 atoms, 25 k-points, spin-polarised, cell with vacuum): 30 min on 32 vCPUs (Intel Xeon).", "r²SCAN single point, 3 runs (24 atoms, spin-polarised): from 26 s (16 k-points) to 63 s (24 k-points) on 4 vCPUs (AMD EPYC), summing to 2.2 min.", "r²SCAN relaxation in a fixed cell, 6 runs (spin-polarised, cell with vacuum): from 78 s (48 atoms, 6 k-points, 6 steps) to 5.6 min (72 atoms, 3 k-points, 14 steps) on 16 vCPUs (AMD EPYC), summing to 15 min.", "r²SCAN single point with band energies, 3 runs (8 k-points, bands at 17 k-points, spin-polarised, cell with vacuum): from 4.1 min (72 atoms) to 9.4 min (96 atoms) on 16 vCPUs (AMD EPYC), summing to 19 min.", "r²SCAN single point with band energies (24 atoms, 16 k-points, bands at 1 k-point, spin-polarised): 32 s on 4 vCPUs (AMD EPYC).", "HSE06 single point with band energies (24 atoms, 16 k-points, bands at 3 k-points, spin-polarised): 87 s on 16 vCPUs (AMD EPYC).", "HSE06 single point, 2 runs (48 atoms, 4 k-points, spin-polarised, cell with vacuum): 61 to 63 min each on 16 vCPUs (AMD EPYC).", "HSE06 single point (72 atoms, 2 k-points, spin-polarised, cell with vacuum): 41 min on 32 vCPUs (AMD EPYC).", "r²SCAN single point, 2 runs (96 atoms, 30 k-points, spin-polarised, cell with vacuum): 70 to 73 min each on 32 vCPUs (AMD EPYC).", "Together these used 171 vCPU-hours.", "These runs were for 7 cuts of its faces together."]}}